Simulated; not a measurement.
{"formula": "CaAgP", "space_group": "Pnma", "property": "elastic stiffness", "method": {"name": "r²SCAN, from the stresses under strains of about 1% with the atoms relaxed, at 0 K", "program": "dft", "known_error": "In our tests of r²SCAN on semiconductors and insulators without moments, the bulk modulus was typically 6% from the measured one (167 crystals), and the shear modulus 4%, mostly too high (57)."}, "notes": ["The constants are the independent ones, in Voigt's notation, with x along a and y in the plane of a and b.", "The first three moduli are a polycrystal's, as Hill's means of Reuss's and Voigt's bounds, and they give the sound speeds and the Debye temperature. The hydrostatic bulk modulus is a single crystal's, in the limit of zero pressure. The minimum conductivity is Cahill's estimate of what vibrations alone would carry in the same solid fully disordered, at high temperature, and isn't the crystal's.", "An elastically stable crystal can still have unstable vibrations."], "structure": {"cell": {"a": 7.143, "b": 4.18, "c": 8.02}, "sites": [["Ca", "4c", 0.0313, 0.25, 0.1828], ["Ag", "4c", 0.141, 0.25, 0.5596], ["P", "4c", 0.2527, 0.25, 0.8759]], "relaxed_in": "r²SCAN", "starting_structure": "a calculated one from the Open Quantum Materials Database"}, "values": {"bulk_modulus_GPa": 72.9, "shear_modulus_GPa": 43.7, "young_modulus_GPa": 109, "poisson_ratio": 0.25, "elastically_stable": true, "elastic_constants_GPa": {"C11": 125, "C12": 39.7, "C13": 40.5, "C22": 141, "C23": 52.7, "C33": 127, "C44": 50.1, "C55": 39.4, "C66": 43.7}, "density_g_per_cm3": 4.96, "hydrostatic_bulk_modulus_GPa": 72.7, "bulk_modulus_bounds_GPa": [72.7, 73.2], "shear_modulus_bounds_GPa": [43.5, 44.0], "universal_anisotropy_index": 0.06, "bulk_over_shear_modulus": 1.67, "young_moduli_along_x_y_z_GPa": [107, 115, 102], "linear_compressibilities_along_x_y_z_per_TPa": [5.31, 3.88, 4.57], "longitudinal_sound_speed_km_per_s": 5.14, "transverse_sound_speed_km_per_s": 2.97, "mean_sound_speed_km_per_s": 3.3, "debye_temperature_K": 362, "minimum_lattice_thermal_conductivity_W_per_m_K": 0.84}, "ground_state": {"method": "r²SCAN", "program": "dft", "energy_above_hull_meV_per_atom": 12, "magnetic_order": "none"}, "notes_on_the_results": {"notes": ["The remaining notes are on the crystal's structure and ground state.", "The crystal lies 12 meV per atom above another structure of this formula, a measured one (COD 7209300) in space group P-62m.", "At its size, the gap in r²SCAN is typically 20 to 40% too narrow, by our tests, and can be under half the real one."]}, "run_times": {"this_property": ["r²SCAN relaxation in a fixed cell for the elastic constants, 6 runs (12 atoms, 224 k-points): from 20 s to 38 s (both of those: 4 steps) on 16 vCPUs (Intel Xeon), summing to 2.8 min."]}}